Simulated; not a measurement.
{"formula": "Ba3Ag2Al7", "space_group": "R-3m", "property": "plasma frequency and Fermi velocity", "method": {"name": "r²SCAN", "program": "The DFT code and BoltzTraP2 26.3.1", "known_error": "In our tests on 28 metals, its plasma frequencies missed the measured ones by 13% in the median and were mostly too high, most of all in the magnets Fe and FeSn, at 1.7 and 2.6 times the measured."}, "notes": ["BoltzTraP2 interpolated the bands from 1513 irreducible k-points. The sums over the Fermi surface are at 300 K, without spin–orbit coupling. The plasma frequency is Drude's, unscreened. All electrons are taken to have one mean free path λ, which isn't calculated. Correlations that make electrons heavier are left out."], "values": {"plasma_frequency_eV": 4.15, "rms_fermi_velocity_1e5_m_per_s": 6.06, "resistivity_times_mean_free_path_1e-16_ohm_m2": 18.2, "lowest_plasma_frequency_eV": 3.9, "highest_plasma_frequency_eV": 4.27, "resistivity_times_mean_free_path_along_best_axis_1e-16_ohm_m2": 17.5, "resistivity_times_mean_free_path_along_worst_axis_1e-16_ohm_m2": 19.9}, "structure": {"cell": {"a": 5.933, "c": 27.997}, "sites": [["Ba", "3a", 0, 0, 0], ["Ba", "6c", 0, 0, 0.1438], ["Ag", "6c", 0, 0, 0.3364], ["Al", "3b", 0, 0, 0.5], ["Al", "18h", 0.1636, 0.8364, 0.2551]], "relaxed_in": "r²SCAN", "starting_structure": "a calculated one from the Alexandria database"}, "ground_state": {"method": "r²SCAN", "program": "dft", "energy_above_hull_meV_per_atom": 60, "magnetic_order": "none"}, "notes_on_the_results": {"notes": ["The plasma frequency is 4.27 eV in the ab plane and 3.90 along c, with a root mean square of 4.15. On their own k-mesh, these sums have 0.43 states per eV and atom at the Fermi level.", "The resistivity times λ is 17.5 × 10⁻¹⁶ Ω m² in the ab plane and 19.9 along c, with a harmonic mean of 18.2."]}, "run_times": {"this_property": ["r²SCAN single point with band energies (12 atoms, 196 k-points, bands at 35 k-points): 19 s on 4 vCPUs (AMD EPYC).", "r²SCAN single point with band energies, 8 runs (12 atoms, 196 k-points): from 9 s (bands at 98 k-points) to 42 s (bands at 1,513 k-points) on 16 vCPUs (AMD EPYC), summing to 2.5 min.", "BoltzTraP2, band interpolation and Boltzmann transport, 5 runs (12 atoms, 5 bands): from 5 s (35 irreducible k-points) to 18 s (1,513 irreducible k-points) on 4 vCPUs (AMD EPYC), summing to 41 s.", "Together these used 43 vCPU-minutes."]}}